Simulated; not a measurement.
{"formula": "Ni2ZnSi2", "space_group": "P-3m1", "property": "Bader charges", "method": {"name": "r²SCAN, with Bader's analysis of the density", "program": "our DFT code", "known_error": "In our tests on over 100 crystals, our DFT code's and VASP's mean charges of an element differed by 0.01 e in the median, and by about 0.3 e at most, in perchlorates, where our DFT code's match a calculation with all the electrons."}, "notes": ["A Bader charge is not an oxidation state: in a salt it's usually smaller, and in an alloy it also counts how the atoms share the space.", "Our own script averages the atoms' charges, and gives any maximum of the density on a bond between two like atoms of a non-metal or metalloid to those atoms.", "Electrons between the atoms, as in an electride, count as an atom's unless the density has a maximum there."], "values": {"mean_charges_e": {"Ni": -0.56, "Zn": 0.4, "Si": 0.36}, "mean_basin_volumes_Å3": {"Ni": 12.2, "Zn": 11.2, "Si": 13.3}}, "structure": {"cell": {"a": 3.966, "c": 4.574}, "sites": [["Ni", "2d", "1/3", "2/3", 0.1652], ["Zn", "1a", 0, 0, 0], ["Si", "2d", "1/3", "2/3", 0.6542]], "relaxed_in": "r²SCAN", "starting_structure": "a calculated one from the Alexandria database"}, "ground_state": {"method": "r²SCAN", "program": "our DFT code", "energy_above_hull_meV_per_atom": 17, "magnetic_order": "none"}, "run_times": {"this_property": ["Our DFT code, r²SCAN single point with Bader charges (5 atoms, 1,617 k-points): 22 s on 4 vCPUs (AMD EPYC)."]}}